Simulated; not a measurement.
{"formula": "EuNi2P2", "space_group": "I4/mmm", "property": "magnetic ordering temperature, exchange couplings and magnons", "method": {"name": "r²SCAN+U (U = 5.4 eV on Eu) linear response, with a classical Monte Carlo", "program": "The DFT code and UppASD 6.0.2"}, "notes": ["These values belong to the calculated collinear order, which may well not be the real one, and another order would have others.", "The spins are turned slightly, with all the electrons free to relax, and the energy is mapped on E = −Σ J e·e over pairs of unit vectors, so a positive J favours parallel spins.", "The model leaves out anisotropy, which can hold a collinear order against a small gain.", "The Curie–Weiss temperature is much rougher than an ordering temperature, and can have the wrong sign where couplings compete.", "A coupling's neighbours are the number of such pairs that an atom of its first site has, on average.", "The remaining notes are on the crystal's structure and ground state.", "r²SCAN puts Eu's filled 4f levels too high, which narrows the gap of a compound of divalent Eu or closes it, and its volume can be 5% too small.", "r²SCAN can choose the wrong magnetic order in a metal."], "caution": "Some of these results are doubtful; see the notes after them.", "values": {"neel_temperature_K": null, "mean_field_temperature_K": null, "curie_weiss_temperature_K": -30, "model_keeps_the_order": false, "magnon_bandwidth_meV": null, "mean_spins_with_what_they_induce_μB": {"Eu": 6.95}, "chief_couplings": [{"pair": "Eu–Eu", "distance_Å": 3.93, "neighbours": 4, "spins": "parallel", "J_meV": -0.38}, {"pair": "Eu–Eu", "distance_Å": 5.49, "neighbours": 8, "spins": "opposed", "J_meV": -0.79}, {"pair": "Eu–Eu", "distance_Å": 5.55, "neighbours": 4, "spins": "parallel", "J_meV": 0.11}, {"pair": "Eu–Eu", "distance_Å": 7.81, "neighbours": 16, "spins": "opposed", "J_meV": 0.04}, {"pair": "Eu–Eu", "distance_Å": 8.78, "neighbours": 8, "spins": "parallel", "J_meV": 0.06}, {"pair": "Eu–Eu", "distance_Å": 12.31, "neighbours": 8, "spins": "parallel", "J_meV": -0.13}]}, "measured": ["Measurements find no magnetic order, down to 0.08 K, from the heat capacity (quoted by Higa et al., arXiv:1809.00660, 2018).", "Measured: Curie-Weiss temperature -124 K."], "structure": {"cell": {"a": 3.928, "c": 9.483}, "sites": [["Eu", "2a", 0, 0, 0], ["Ni", "4d", 0, 0.5, 0.25], ["P", "4e", 0, 0, 0.3717]], "relaxed_in": "r²SCAN", "starting_structure": "a measured one from the Crystallography Open Database"}, "ground_state": {"method": "r²SCAN", "program": "dft", "energy_above_hull_meV_per_atom": 0, "magnetic_order": "antiferromagnetic"}, "notes_on_the_results": {"notes": ["Europium's couplings are weak, so they can be sensitive to the PAW data, to the U, and to the orbitals on which that acts, which here are orthogonalised pseudo-atomic ones.", "In this calculation it is a metal.", "All of one atom's couplings add up to: Eu +3.23 meV. In such a sum each counts as positive where it favours this order. The model fades them out between 12 and 24 Å, and each sum is of the faded ones, though the chief couplings are given whole. Couplings that aren't listed change these sums markedly. In the model, parallel spins lie 5.5 meV per spin above this order, with the structure held.", "Cooled in UppASD, the model ends in a spiral or canted state, 0.55 meV per spin below this order. That gain is 25.5% of the cooled state's energy. In that state the Eu–Eu pairs at 5.49 Å that are opposed in this order have a mean cosine of −0.42, and the Eu–Eu pairs at 12.31 Å that are parallel in this order have a mean cosine of −0.94.", "In a classical Monte Carlo (UppASD) the cooled state orders at 11 K, against 17 K in mean field. Since that state isn't the collinear order that was calculated, neither of its temperatures is given as a value. Couplings from small turns may not hold so far from the calculated order, so they suggest only that turning some spins would lower it.", "The response is on a k-mesh of 1,014 points, with a smearing of 0.1 eV.", "A metal's distant couplings converge slowly. In our test on 142 metals of up to 16 atoms, by the force theorem, a k-mesh 1.5 times as fine, with the couplings faded out by 36 Å, changed the mean-field temperature by a median 1%. It changed those stiffnesses and magnon speeds that we would give as values by a median 3%, and one in ten by over 14%, and it reversed the order's stability against small turns in 9 of the metals."]}, "run_times": {"this_property": ["r²SCAN+U single point (10 atoms, 100 k-points, spin-polarised, light settings): 10 s on 4 vCPUs (AMD EPYC).", "r²SCAN+U single point with exchange couplings (10 atoms, 1,014 k-points, spin-polarised): 8.7 min on 16 vCPUs (Intel Xeon).", "UppASD, classical Heisenberg Monte Carlo temperature scan with the model's ground state (2 spins and 788 couplings per cell, supercells of some thousands of spins): 12 min on 2 vCPUs (AMD EPYC).", "Together these used 2.7 vCPU-hours."]}}